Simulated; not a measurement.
{"formula": "K3B6O10Cl", "space_group": "R3m", "property": "relaxed structure and ground state", "method": {"name": "PBEsol", "program": "dft", "in_general": "The crystal is relaxed with density functional theory in a plane-wave PAW code, using PBEsol, a GGA functional, with spin. DFT starts from a learned potential's guess (PET-MAD or PET-OMat) where that lies near the starting structure, and from the starting structure too where the guess goes far. A few collinear magnetic orders are tried wherever a moment survives, and the relaxation keeps the starting symmetry unless such an order lowers it. All this is at 0 K, for perfectly ordered crystals, without zero-point energy, spin–orbit coupling, a Hubbard U or long-range dispersion forces."}, "values": {"volume_Å3_per_atom": 13.02, "density_g_per_cm3": 2.41, "formation_energy_eV_per_atom": -2.439, "band_gap_eV": 5.37, "least_direct_gap_eV": 5.37, "magnetic_order": "none"}, "structure": {"cell": {"a": 10.062, "c": 8.911}, "sites": [["K", "9b", 0.1535, 0.8465, 0], ["B", "9b", 0.1507, 0.8493, 0.552], ["B", "9b", 0.246, 0.754, 0.3336], ["O", "3a", 0, 0, 0.6577], ["O", "9b", 0.2231, 0.7769, 0.4902], ["O", "18c", 0.0989, 0.4311, 0.2554], ["Cl", "3a", 0, 0, 0.2031]], "relaxed_in": "PBEsol", "starting_structure": "a measured one from the Crystallography Open Database", "before_relaxation": {"space_group": "R3m", "cell": {"a": 10.062, "c": 8.836}, "sites": [["K", "9b", 0.1538, 0.8462, 0], ["B", "9b", 0.1508, 0.8492, 0.5546], ["B", "9b", 0.2459, 0.7541, 0.336], ["O", "3a", 0, 0, 0.6602], ["O", "9b", 0.2232, 0.7768, 0.4936], ["O", "18c", 0.0991, 0.4316, 0.2577], ["Cl", "3a", 0, 0, 0.2112]]}}, "measured": ["Measured at an unlisted temperature: a = 10.062 Å and c = 8.836 Å (Wu et al., Journal of the American Chemical Society, 2011; COD 4106144). The relaxed volume is 0.8% larger. In the measured cell, the relaxed fractional coordinates put every atom within 0.05 Å of its measured place."], "notes_on_the_results": {"notes": ["Relaxed K₃B₆O₁₀Cl: space group R3m, 20 atoms in the primitive cell, 13.02 Å³ per atom, 2.41 g/cm³", "Neighbours: K has 6 O (2 at 2.77, 2 at 2.78 and 2 at 2.86 Å) and 2 Cl at 3.23 and 3.34 Å. B1 has 3 O (2 at 1.37 and 1 at 1.38 Å). B2 has 4 O (1 at 1.45, 2 at 1.46 and 1 at 1.52 Å). O1 has 3 B at 1.52 Å. O2 and O3 have 2 B at 1.37 to 1.46 Å (124 to 130° apart) and 2 K at 2.77 to 2.86 Å. Cl has 6 K (3 at 3.23 and 3 at 3.34 Å). The shortest K–B distance is 3.13 Å.", "Formation energy: −2.439 eV per atom, from bcc K (space group Im-3m), α-rhombohedral B (space group R-3m), O₂ molecules and Cl₂ molecules.", "Magnetism: no moments survive from a start with parallel spins.", "Band gap (PBEsol): 5.37 eV, direct, at Γ."]}, "run_times": {"this_calculation": ["PBEsol single point, 2 runs (20 atoms): 10 s (54 k-points, spin-polarised) and 11 s (160 k-points) on 4 vCPUs (AMD EPYC).", "PBEsol relaxation (20 atoms, 54 k-points, 5 steps): 10 s on 4 vCPUs (AMD EPYC).", "PBEsol single point with band energies, 2 runs (20 atoms, 54 k-points): 6 s (bands at 3 k-points) and 10 s (bands at 39 k-points) on 4 vCPUs (AMD EPYC).", "Together these used 3.1 vCPU-minutes."]}}